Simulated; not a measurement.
{"formula": "Mn5SnCl12", "space_group": "C2/m", "property": "orbital make-up of the electronic states", "method": {"name": "r²SCAN+U+rVV10 (U = 1.7 eV on Mn), with Löwdin's projections of the states", "program": "our DFT code", "known_error": "In our tests on eleven compounds of Cr to Ni, VASP's U, which acts on other orbitals than our DFT code's, gave the d states 1 to 9 points more of the valence edge, in one made the lowest empty state another band's, and moved the d states' centre up by up to 0.4 eV and the anion's p down by up to 0.6 in the five where those were compared, while another choice of orbitals often changes a share by 10 to 60% of itself."}, "notes": ["Our DFT code projects the states on free atoms' orbitals, made orthogonal by Löwdin's method, and our own script averages over energy, so counts and shares are approximate.", "A shell's centre is the mean energy of the middle 80% of its filled states, over all its element's atoms, and its marks are the means around their 10% and 90% points. Its count includes its share of the bonds, so a formally empty shell has one too.", "Energies are from the valence-band top, and states are counted down to −12 eV, or −17 for Sn 5s, Sn 5p and Cl 3p. A shell may have gaps between its marks, so its centre is a mean and needn't be a level. Weight in a distant band can pull a mark far out, and the centre too.", "The U lowers the filled states of the shell that it acts on and raises the empty ones, so these figures depend on its size.", "The shares of the highest filled and the lowest empty state are means over any states that are degenerate with them. Those within 0.3 eV can differ, since a flatter band nearby can outweigh that state.", "The rest of the states lies in shells that aren't named, such as most elements' outer s, or in no orbital, as between the atoms. Most metals' empty p shells aren't projected on, so their neighbours' counts and shares take in part of that weight.", "These states are calculated without spin–orbit coupling, which would split Sn 5p.", "The remaining notes are on the crystal's structure and ground state.", "In our tests on five chlorides and bromides, the gap in r²SCAN with a U was up to 1.5 eV too narrow.", "r²SCAN+U+rVV10 can choose the wrong magnetic order, or give one to a crystal that really has none."], "caution": "The crystal's structure or ground state is in some doubt; see the notes after the results.", "structure": {"cell": {"a": 6.541, "b": 11.327, "c": 11.808, "beta": 100.64}, "sites": [["Mn", "2a", 0, 0, 0], ["Mn", "4g", 0, 0.3336, 0], ["Mn", "4h", 0, 0.1667, 0.5], ["Sn", "2d", 0, 0.5, 0.5], ["Cl", "4i", 0.1751, 0, 0.6261], ["Cl", "4i", 0.3735, 0, 0.1181], ["Cl", "8j", 0.1285, 0.1663, 0.8843], ["Cl", "8j", 0.2255, 0.3165, 0.6261]], "relaxed_in": "r²SCAN+U+rVV10 (U = 1.7 eV on Mn)", "starting_structure": "a calculated one from the Alexandria database"}, "values": {"filled_shells": {"Mn 3d": {"electrons_per_atom": 5.2, "centre_eV": -3.38, "lower_mark_eV": -4.8, "upper_mark_eV": -1.3}, "Sn 5s": {"electrons_per_atom": 2.0, "centre_eV": -4.49, "lower_mark_eV": -7.6, "upper_mark_eV": -0.1}, "Sn 5p": {"electrons_per_atom": 1.4, "centre_eV": null, "lower_mark_eV": null, "upper_mark_eV": -2.7}, "Cl 3p": {"electrons_per_atom": 5.6, "centre_eV": -3.07, "lower_mark_eV": -4.7, "upper_mark_eV": -1.3}}, "shares_within_0.3_eV_of_the_valence_band_top_percent": {"Cl 3p": 63, "Sn 5s": 32, "Mn 3d": 3, "the rest": 2}, "shares_within_0.3_eV_of_the_conduction_band_bottom_percent": {"Mn 3d": 85, "Sn 5p": 3, "Cl 3p": 2, "the rest": 11}, "shares_of_the_highest_filled_state_percent": {"Cl 3p": 65, "Sn 5s": 30, "Mn 3d": 3, "the rest": 2}, "shares_of_the_lowest_empty_state_percent": {"Mn 3d": 84, "Cl 3p": 2, "Sn 5p": 2, "the rest": 13}, "other_spins_edge_below_the_valence_band_top_eV": 0.08, "other_spins_edge_above_the_conduction_band_bottom_eV": 0.27, "top_and_bottom_have_opposite_spins": false}, "ground_state": {"method": "r²SCAN+U+rVV10", "program": "our DFT code", "energy_above_hull_meV_per_atom": 27, "magnetic_order": "ferrimagnetic", "kind_of_order_is_decided_in_this_method": false}, "notes_on_the_results": {"notes": ["Part of Sn 5p lies far down, among the s bands, which pull its lower mark down to −15.3 eV, and can pull its centre too, which comes out at −5.59 eV, so neither is given as a value.", "The remaining notes are on the crystal's structure and ground state.", "The magnetic order is undecided, since the lowest states are too close to rank with confidence."]}, "run_times": {"this_property": ["Our DFT code, r²SCAN+U+rVV10 single point with density of states (18 atoms, 75 k-points, 500-point k-mesh for the density of states, spin-polarised): 3.3 min on 16 vCPUs (Intel Xeon)."]}}